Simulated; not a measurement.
{"formula": "BaGa2Ge2O8", "space_group": "C2/c", "property": "elastic stiffness", "method": {"name": "r²SCAN, from the stresses under strains of about 1% with the atoms relaxed, at 0 K", "program": "dft", "known_error": "In our tests of r²SCAN on semiconductors and insulators without moments, the bulk modulus was typically 6% from the measured one (167 crystals), and the shear modulus 4%, mostly too high (57)."}, "notes": ["The constants are the independent ones, in Voigt's notation, with x along a and y in the plane of a and b.", "The first three moduli are a polycrystal's, as Hill's means of Reuss's and Voigt's bounds, and they give the sound speeds and the Debye temperature. The hydrostatic bulk modulus is a single crystal's, in the limit of zero pressure. The minimum conductivity is Cahill's estimate of what vibrations alone would carry in the same solid fully disordered, at high temperature, and isn't the crystal's.", "An elastically stable crystal can still have unstable vibrations.", "The remaining notes are on the crystal's structure and ground state.", "A real form can lie above another if it is made at high pressure or temperature. DFT can also misrank two forms, as r²SCAN puts rutile above anatase, and hcp Co above bcc.", "The gap in r²SCAN is typically 20 to 30% too narrow, by our tests."], "structure": {"cell": {"a": 13.833, "b": 13.563, "c": 8.93, "beta": 101.08}, "sites": [["Ba", "8f", 0.1839, 0.2497, 0.2089], ["Ga", "8f", 0.0762, 0.1275, 0.5257], ["Ga", "8f", 0.134, 0.4319, 0.8858], ["Ge", "8f", 0.0769, 0.3651, 0.5183], ["Ge", "8f", 0.1419, 0.0706, 0.8964], ["O", "8f", 0.0501, 0.3714, 0.9937], ["O", "8f", 0.0572, 0.1218, 0.9974], ["O", "8f", 0.1043, 0.2486, 0.4527], ["O", "8f", 0.1203, 0.4357, 0.381], ["O", "8f", 0.1305, 0.0565, 0.3876], ["O", "8f", 0.1455, 0.3784, 0.7024], ["O", "8f", 0.146, 0.1237, 0.7202], ["O", "8f", 0.2487, 0.3792, 0.9973]], "relaxed_in": "r²SCAN", "starting_structure": "a measured one from the Crystallography Open Database"}, "values": {"bulk_modulus_GPa": 73.5, "shear_modulus_GPa": 26.6, "young_modulus_GPa": 71.3, "poisson_ratio": 0.34, "elastically_stable": true, "elastic_constants_GPa": {"C11": 121, "C12": 40.2, "C13": 60.8, "C22": 145, "C23": 47.1, "C33": 102, "C44": 18.3, "C55": 32.8, "C66": 19.6, "C15": 8.2, "C25": -13.8, "C35": 0.0, "C46": -2.2}, "density_g_per_cm3": 4.44, "hydrostatic_bulk_modulus_GPa": 73.2, "bulk_modulus_bounds_GPa": [73.2, 73.8], "shear_modulus_bounds_GPa": [24.5, 28.8], "universal_anisotropy_index": 0.88, "bulk_over_shear_modulus": 2.76, "young_moduli_along_x_y_z_GPa": [81.0, 114, 65.6], "linear_compressibilities_along_x_y_z_per_TPa": [4.08, 4.05, 5.52], "longitudinal_sound_speed_km_per_s": 4.95, "transverse_sound_speed_km_per_s": 2.45, "mean_sound_speed_km_per_s": 2.75, "debye_temperature_K": 326, "minimum_lattice_thermal_conductivity_W_per_m_K": 0.87}, "ground_state": {"method": "r²SCAN", "program": "dft", "energy_above_hull_meV_per_atom": 16, "magnetic_order": "none"}, "notes_on_the_results": {"notes": ["The remaining notes are on the crystal's structure and ground state.", "The crystal lies 16 meV per atom above another structure of this formula, a measured one (COD 2106905) in space group P2_1/c."]}, "run_times": {"this_property": ["r²SCAN relaxation in a fixed cell for the elastic constants, 9 runs (52 atoms, 30 k-points): from 26 s (1 step) to 52 s (5 steps) on 16 vCPUs (AMD EPYC), summing to 6.0 min."]}}